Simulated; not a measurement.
{"formula": "ScAu", "space_group": "Pm-3m", "property": "relaxed structure and ground state", "method": {"name": "r²SCAN", "program": "VASP 6.6.1", "in_general": "The crystal is relaxed with density functional theory in VASP, a plane-wave PAW code, using r²SCAN, a meta-GGA functional, with spin. DFT starts from a learned potential's guess (PET-MAD or PET-OMat) where that lies near the starting structure, and from the starting structure too where the guess goes far. A few collinear magnetic orders are tried wherever a moment survives, and the relaxation keeps the starting symmetry unless such an order lowers it. All this is at 0 K, for perfectly ordered crystals, without zero-point energy, spin–orbit coupling, a Hubbard U or long-range dispersion forces. VASP gives the energies, forces and stresses, and our own optimiser moves the atoms and the cell, with the stress corrected for the finite cutoff."}, "values": {"volume_Å3_per_atom": 19.35, "density_g_per_cm3": 10.38, "formation_energy_eV_per_atom": -0.855, "cohesive_energy_eV_per_atom": 4.56, "band_gap_eV": 0.0, "magnetic_order": "none"}, "structure": {"cell": {"a": 3.383}, "sites": [["Sc", "1a", 0, 0, 0], ["Au", "1b", 0.5, 0.5, 0.5]], "relaxed_in": "r²SCAN", "starting_structure": "a measured one from the Crystallography Open Database", "before_relaxation": {"space_group": "Pm-3m", "cell": {"a": 3.37}, "sites": [["Sc", "1a", 0, 0, 0], ["Au", "1b", 0.5, 0.5, 0.5]]}}, "measured": ["Measured at an unlisted temperature: a = 3.370 Å (Transactions of the Metallurgical Society of AIME 224, 1082, 1962; COD 1510291). The relaxed volume is 1.2% larger."], "notes_on_the_results": {"notes": ["Relaxed ScAu: space group Pm-3m, 2 atoms in the primitive cell, 19.35 Å³ per atom, 10.38 g/cm³", "Neighbours: Sc has 8 Au at 2.93 Å and 6 Sc at 3.38 Å. Au has 8 Sc at 2.93 Å and 6 Au at 3.38 Å.", "Formation energy: −0.855 eV per atom, from hcp Sc (space group P6_3/mmc, ferromagnetic in r²SCAN, unlike the real metal; the moments lower it by about 40 meV per atom) and fcc Au (space group Fm-3m).", "Cohesive energy: 4.56 eV per atom, from free atoms. The elements' own are Sc 4.02, Au 3.39.", "Magnetism: no moments. No lower state came from starting with parallel spins.", "Band gap (r²SCAN): none, so it is a metal. The density of states at the Fermi level, averaged over about 0.1 eV, is 0.59 per eV per atom."]}, "run_times": {"this_calculation": ["VASP, r²SCAN single point, 3 runs (2 atoms, light settings): from 20 s (11×11×11 k-mesh) to 33 s (11×11×11 k-mesh, spin-polarised) on 4 vCPUs (Intel Xeon), summing to 77 s.", "The learned potential PET-OMat, finite-difference Hessian to precondition DFT's relaxation, 2 runs (2 atoms): 9 to 11 s each on 4 vCPUs (AMD EPYC).", "VASP, r²SCAN relaxation, 2 runs (2 atoms, 2 steps): 49 s (1,372 k-points) and 56 s (2,916 k-points) on 4 vCPUs (Intel Xeon).", "VASP, r²SCAN single point with band energies (2 atoms, 1,024 k-points, bands at 118 k-points): 35 s on 4 vCPUs (Intel Xeon).", "Together these used 16 vCPU-minutes."]}}